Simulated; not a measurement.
{"formula": "La6TeSe2S3", "space_group": "C2/m", "property": "band gap", "method": {"name": "HSE06, without phonons or spin–orbit coupling, but for the values that name the coupling", "program": "dft", "known_error": "In our tests HSE06 closed several narrow gaps, of up to 0.3 eV, and an optical one of 0.75 eV. A zero can also be false where the real crystal has a lower symmetry."}, "notes": ["The calculation keeps the crystal's symmetry, so it could miss a gap that needs orbitals or charges to order, or atoms to pair."], "structure": {"cell": {"a": 18.684, "b": 4.249, "c": 8.595, "beta": 104.08}, "sites": [["La", "4i", 0.1622, 0, 0.5932], ["La", "4i", 0.1758, 0, 0.0744], ["La", "4i", 0.4967, 0, 0.2741], ["Te", "2a", 0, 0, 0], ["Se", "4i", 0.3321, 0, 0.6662], ["S", "2c", 0, 0, 0.5], ["S", "4i", 0.3354, 0, 0.169]], "relaxed_in": "r²SCAN+rVV10", "starting_structure": "a calculated one from the Alexandria database"}, "values": {"band_gap_eV": 0.0, "band_gap_with_spin_orbit_eV": 0.0}, "ground_state": {"method": "r²SCAN+rVV10", "program": "dft", "energy_above_hull_meV_per_atom": 14, "band_gap_eV": 0.0, "band_gap_with_spin_orbit_eV": 0.0, "magnetic_order": "none"}, "notes_on_the_results": {"notes": ["When HSE06 is made self-consistent with spin–orbit coupling, there is still no gap."]}, "run_times": {"this_property": ["HSE06 single point with band energies (12 atoms, 80 k-points, bands at 12 k-points): 42 s on 32 vCPUs (AMD EPYC).", "r²SCAN+SOC single point with band energies (12 atoms, 96 k-points, with a search for the band edges over many further k-points): 84 s on 16 vCPUs (AMD EPYC).", "HSE06+SOC single point with band energies (12 atoms, 80 k-points, bands at 2 k-points): 5.0 min on 32 vCPUs (AMD EPYC).", "r²SCAN single point (12 atoms, 36 k-points): 11 s on 4 vCPUs (AMD EPYC).", "r²SCAN single point (12 atoms, 288 k-points): 20 s on 16 vCPUs (AMD EPYC).", "r²SCAN single point with band energies (12 atoms, 135 k-points, bands at 204 k-points): 20 s on 16 vCPUs (AMD EPYC).", "Together these used 3.6 vCPU-hours."]}}